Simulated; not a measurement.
{"series": "Core levels of the products of the adsorption of H2S and the thiols, RSH, on bare RuAl(110)", "what_changes": "the group R", "about": "These values are gathered from the members' own records, and the series may have further members that aren't given here. A pair of members is compared in the methods that have both. The methods disagree on it if two put it in opposite orders, each by more than any stated margin, and it's otherwise too close to tell if one is within that margin. Signs are counted likewise. A percentage is null where the mean size is within the margin. Agreement between methods doesn't show that they're right.", "quantities": [{"quantity": "S 2p3/2 binding energy from the Fermi level, in eV", "methods_and_checks": ["Plane-wave PAW DFT in VASP 6.6.1, as the difference of total energies with and without a core hole, corrected on a surface for the hole's periodic images. Each functional takes the same structure, which r²SCAN+rVV10 in our DFT code relaxed, mostly from a learned potential's proposal. Each element's binding energies are tied to one measured line, so the functionals' agreement on their size shows little, and it's their changes between members that test them. The runs have a frozen core, and on our test molecules r²SCAN's 2p shifts of Al, Si, P and S were on average 6 to 7% larger than all-electron PySCF's, by up to 0.6 eV, and some metals' were off by as large a share or more. A small shift whose initial- and final-state parts nearly cancel can be off by a larger one. A member with unlike atoms of an element gives the sort that its note names. Unless the quantity names an element, that atom can be of another element from one member to the next, as the one that binds comes first. Outside metals each face has its own zero, its vacuum level, so a change of binding energy between faces includes that of their potentials, and spectra wouldn't show it as it stands. Members can differ in their site and coverage, and their own records have the known errors."], "members": [{"member": "H2S", "note": "2p3/2 of S, bonded to 2 Ru and Al of the surface; its sort is unchecked against measurements", "r²SCAN": 161.09, "RPBE": 161.21, "PBEsol": 161.32}, {"member": "MeSH", "note": "2p3/2 of S in CH3S, bonded to C, and to 2 Ru of the surface; its sort is unchecked against measurements", "r²SCAN": 162.32, "RPBE": 162.37, "PBEsol": 162.44}, {"member": "EtSH", "note": "2p3/2 of S in C2H5S, bonded to C, and to 2 Ru of the surface; its sort is unchecked against measurements", "r²SCAN": 162.23, "RPBE": 162.29, "PBEsol": 162.36}, {"member": "BuSH", "note": "2p3/2 of S in C4H9S, bonded to C, and to 2 Ru of the surface; its sort is unchecked against measurements", "r²SCAN": 162.27, "RPBE": 162.32, "PBEsol": 162.39}], "agreement": {"margin": 0.1, "all methods": {"on_each_member's_sign": {"agree": 4, "disagree": 0}, "on_each_pair's_order": {"agree": 3, "disagree": 0, "too_close_to_tell": 3}}, "RPBE against r²SCAN": {"on_each_member's_sign": {"agree": 4, "disagree": 0}, "on_each_pair's_order": {"agree": 3, "disagree": 0, "too_close_to_tell": 3}, "mean_difference": 0.07, "mean_absolute_difference_as_percent_of_the_mean_size": 0.0, "mean_absolute_difference_in_changes_between_members_as_percent_of_their_mean_size": 5.9}, "PBEsol against r²SCAN": {"on_each_member's_sign": {"agree": 4, "disagree": 0}, "on_each_pair's_order": {"agree": 3, "disagree": 0, "too_close_to_tell": 3}, "mean_difference": 0.15, "mean_absolute_difference_as_percent_of_the_mean_size": 0.1, "mean_absolute_difference_in_changes_between_members_as_percent_of_their_mean_size": 9.1}}}, {"quantity": "shift of the named atom's line from the free molecule's, in eV", "methods_and_checks": ["Plane-wave PAW DFT in VASP 6.6.1, as the difference of total energies with and without a core hole, corrected on a surface for the hole's periodic images. Each functional takes the same structure, which r²SCAN+rVV10 in our DFT code relaxed, mostly from a learned potential's proposal. Each element's binding energies are tied to one measured line, so the functionals' agreement on their size shows little, and it's their changes between members that test them. The runs have a frozen core, and on our test molecules r²SCAN's 2p shifts of Al, Si, P and S were on average 6 to 7% larger than all-electron PySCF's, by up to 0.6 eV, and some metals' were off by as large a share or more. A small shift whose initial- and final-state parts nearly cancel can be off by a larger one. A member with unlike atoms of an element gives the sort that its note names. Unless the quantity names an element, that atom can be of another element from one member to the next, as the one that binds comes first. Outside metals each face has its own zero, its vacuum level, so a change of binding energy between faces includes that of their potentials, and spectra wouldn't show it as it stands. Members can differ in their site and coverage, and their own records have the known errors."], "members": [{"member": "H2S", "note": "2p3/2 of S, bonded to 2 Ru and Al of the surface; counted from free H2S's S bonded to 2 H; its sort is unchecked against measurements", "r²SCAN": -4.36, "RPBE": -4.41, "PBEsol": -4.09}, {"member": "MeSH", "note": "2p3/2 of S in CH3S, bonded to C, and to 2 Ru of the surface; counted from free MeSH's S bonded to H and C; its sort is unchecked against measurements", "r²SCAN": -2.39, "RPBE": -2.5, "PBEsol": -2.27}, {"member": "EtSH", "note": "2p3/2 of S in C2H5S, bonded to C, and to 2 Ru of the surface; counted from free EtSH's S bonded to H and C; its sort is unchecked against measurements", "r²SCAN": -2.19, "RPBE": -2.29, "PBEsol": -2.06}, {"member": "BuSH", "note": "2p3/2 of S in C4H9S, bonded to C, and to 2 Ru of the surface; counted from free BuSH's S bonded to H and C; its sort is unchecked against measurements", "r²SCAN": -2.03, "RPBE": -2.11, "PBEsol": -1.89}], "agreement": {"margin": 0.1, "all methods": {"on_each_member's_sign": {"agree": 4, "disagree": 0}, "on_each_pair's_order": {"agree": 6, "disagree": 0}}, "RPBE against r²SCAN": {"on_each_member's_sign": {"agree": 4, "disagree": 0}, "on_each_pair's_order": {"agree": 6, "disagree": 0}, "mean_difference": -0.085, "mean_absolute_difference_as_percent_of_the_mean_size": 3.1, "mean_absolute_difference_in_changes_between_members_as_percent_of_their_mean_size": 2.8}, "PBEsol against r²SCAN": {"on_each_member's_sign": {"agree": 4, "disagree": 0}, "on_each_pair's_order": {"agree": 6, "disagree": 0}, "mean_difference": 0.165, "mean_absolute_difference_as_percent_of_the_mean_size": 6.0, "mean_absolute_difference_in_changes_between_members_as_percent_of_their_mean_size": 6.4}}}, {"quantity": "shift from the substrate's own line, of a surface atom that the species has changed, in eV", "methods_and_checks": ["Plane-wave PAW DFT in VASP 6.6.1, as the difference of total energies with and without a core hole, corrected on a surface for the hole's periodic images. Each functional takes the same structure, which r²SCAN+rVV10 in our DFT code relaxed, mostly from a learned potential's proposal. Each element's binding energies are tied to one measured line, so the functionals' agreement on their size shows little, and it's their changes between members that test them. The runs have a frozen core, and on our test molecules r²SCAN's 2p shifts of Al, Si, P and S were on average 6 to 7% larger than all-electron PySCF's, by up to 0.6 eV, and some metals' were off by as large a share or more. A small shift whose initial- and final-state parts nearly cancel can be off by a larger one. A member with unlike atoms of an element gives the sort that its note names. Unless the quantity names an element, that atom can be of another element from one member to the next, as the one that binds comes first. Outside metals each face has its own zero, its vacuum level, so a change of binding energy between faces includes that of their potentials, and spectra wouldn't show it as it stands. Members can differ in their site and coverage, and their own records have the known errors."], "members": [{"member": "H2S", "note": "3d5/2 of surface Ru bonded to H, 6 Al and 4 Ru, and to S of the species; its sort is unchecked against measurements", "r²SCAN": 0.46, "RPBE": 0.43, "PBEsol": 0.42}, {"member": "MeSH", "note": "3d5/2 of surface Ru bonded to 6 Al and 4 Ru, and to S of the species; its sort is unchecked against measurements", "r²SCAN": 0.34, "RPBE": 0.3, "PBEsol": 0.3}, {"member": "EtSH", "note": "3d5/2 of surface Ru bonded to 6 Al and 4 Ru, and to S of the species; its sort is unchecked against measurements", "r²SCAN": 0.34, "RPBE": 0.3, "PBEsol": 0.3}, {"member": "BuSH", "note": "3d5/2 of surface Ru bonded to 6 Al and 4 Ru, and to S of the species; its sort is unchecked against measurements", "r²SCAN": 0.33, "RPBE": 0.29, "PBEsol": 0.29}], "agreement": {"margin": 0.1, "all methods": {"on_each_member's_sign": {"agree": 4, "disagree": 0}, "on_each_pair's_order": {"agree": 3, "disagree": 0, "too_close_to_tell": 3}}, "RPBE against r²SCAN": {"on_each_member's_sign": {"agree": 4, "disagree": 0}, "on_each_pair's_order": {"agree": 3, "disagree": 0, "too_close_to_tell": 3}, "mean_difference": -0.0375, "mean_absolute_difference_as_percent_of_the_mean_size": 10.2, "mean_absolute_difference_in_changes_between_members_as_percent_of_their_mean_size": null}, "PBEsol against r²SCAN": {"on_each_member's_sign": {"agree": 4, "disagree": 0}, "on_each_pair's_order": {"agree": 3, "disagree": 0, "too_close_to_tell": 3}, "mean_difference": -0.04, "mean_absolute_difference_as_percent_of_the_mean_size": 10.9, "mean_absolute_difference_in_changes_between_members_as_percent_of_their_mean_size": null}}}, {"quantity": "C 1s binding energy from the Fermi level, in eV", "methods_and_checks": ["Plane-wave PAW DFT in VASP 6.6.1, as the difference of total energies with and without a core hole, corrected on a surface for the hole's periodic images. Each functional takes the same structure, which r²SCAN+rVV10 in our DFT code relaxed, mostly from a learned potential's proposal. Each element's binding energies are tied to one measured line, so the functionals' agreement on their size shows little, and it's their changes between members that test them. The runs have a frozen core, and on our test molecules r²SCAN's 2p shifts of Al, Si, P and S were on average 6 to 7% larger than all-electron PySCF's, by up to 0.6 eV, and some metals' were off by as large a share or more. A small shift whose initial- and final-state parts nearly cancel can be off by a larger one. A member with unlike atoms of an element gives the sort that its note names. Unless the quantity names an element, that atom can be of another element from one member to the next, as the one that binds comes first. Outside metals each face has its own zero, its vacuum level, so a change of binding energy between faces includes that of their potentials, and spectra wouldn't show it as it stands. Members can differ in their site and coverage, and their own records have the known errors."], "members": [{"member": "MeSH", "note": "1s of C in CH3S, bonded to 3 H and S; its sort is unchecked against measurements", "r²SCAN": 284.43, "RPBE": 284.43, "PBEsol": 284.43}, {"member": "EtSH", "note": "1s of C in C2H5S, bonded to 2 H, C and S; its sort is unchecked against measurements", "r²SCAN": 284.5, "RPBE": 284.51, "PBEsol": 284.55}, {"member": "BuSH", "note": "1s of C in C4H9S, bonded to 2 H, C and S; its sort is unchecked against measurements", "r²SCAN": 284.49, "RPBE": 284.48, "PBEsol": 284.53}], "agreement": {"margin": 0.1, "all methods": {"on_each_member's_sign": {"agree": 3, "disagree": 0}, "on_each_pair's_order": {"agree": 0, "disagree": 0, "too_close_to_tell": 3}}, "RPBE against r²SCAN": {"on_each_member's_sign": {"agree": 3, "disagree": 0}, "on_each_pair's_order": {"agree": 0, "disagree": 0, "too_close_to_tell": 3}, "mean_difference": 0.0, "mean_absolute_difference_as_percent_of_the_mean_size": 0.0, "mean_absolute_difference_in_changes_between_members_as_percent_of_their_mean_size": null}, "PBEsol against r²SCAN": {"on_each_member's_sign": {"agree": 3, "disagree": 0}, "on_each_pair's_order": {"agree": 0, "disagree": 0, "too_close_to_tell": 3}, "mean_difference": 0.03, "mean_absolute_difference_as_percent_of_the_mean_size": 0.0, "mean_absolute_difference_in_changes_between_members_as_percent_of_their_mean_size": null}}}]}